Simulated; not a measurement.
{"formula": "FeHfF6", "space_group": "Immm", "property": "band gap and magnetic moments under pressure", "method": {"name": "r²SCAN+U (U = 2.5 eV on Fe), from cells of slightly less and more volume with the shape and atoms relaxed, at 0 K", "program": "dft", "known_error": "In our tests of r²SCAN on nine mostly stiff crystals without moments, the gap's dE/d ln V was on average 1.0 eV from the measured one and its dE/dP 7 meV per GPa, though a soft crystal's error per GPa can be many times that, and those tests say nothing of a magnet's slopes."}, "notes": ["The slopes leave out spin–orbit coupling, which can change them.", "The remaining notes are on the crystal's structure and ground state.", "In our tests on five chlorides and bromides, the gap in r²SCAN with a U was up to 1.5 eV too narrow. We have tested no fluoride, whose gap may be several eV too narrow.", "r²SCAN+U can choose the wrong magnetic order, or give one to a crystal that really has none.", "With a U, an order of the d orbitals can distort a crystal far more than it really does."], "caution": "Some of these results are doubtful; see the notes after them.", "values": {"gap_slope_with_pressure_meV_per_GPa": -18.6, "gap_slope_with_log_volume_eV": 1.56, "least_direct_gap_slope_with_log_volume_eV": 1.38, "log_moment_slope_with_log_volume": 0.0, "hydrostatic_bulk_modulus_GPa": 84.1}, "structure": {"cell": {"a": 5.663, "b": 5.811, "c": 8.168}, "sites": [["Fe", "2a", 0, 0, 0], ["Hf", "2c", 0.5, 0.5, 0], ["F", "4i", 0, 0, 0.2558], ["F", "8n", 0.2501, 0.2562, 0]], "relaxed_in": "r²SCAN+U (U = 2.5 eV on Fe)", "starting_structure": "a calculated one from the Materials Cloud three-dimensional crystals database, as copied in the data set Massive Atomic Diversity"}, "ground_state": {"method": "r²SCAN+U", "program": "dft", "energy_above_hull_meV_per_atom": 17, "band_gap_eV": 3.31, "band_gap_with_spin_orbit_eV": 3.3, "magnetic_order": "antiferromagnetic"}, "notes_on_the_results": {"notes": ["With 2% less and more volume (steps of 0.02 in ln V), and the shape and atoms relaxed, in the same magnetic order, the pressure changes by +1.77 and −1.60 GPa, which is a bulk modulus of 84.1 GPa. Each 1% of volume changes a by 0.37%, b by 0.26% and c by 0.37%.", "The r²SCAN+U gap changes by −33 meV when squeezed and by +30 meV when stretched, so dE/d ln V is 1.56 eV and dE/dP is −18.6 meV per GPa.", "The least direct gap changes by −29 meV when squeezed and by +26 meV when stretched, so its dE/d ln V is 1.38 eV and its dE/dP is −16.4 meV per GPa.", "The integral of the spin density's size, which is 0.50 μB per atom, changes by −0.01% when squeezed and by +0.01% when stretched, so d ln m/d ln V is 0.00.", "Its elastic constants didn't settle whether the structure is mechanically stable, and these results are for it with its symmetry kept.", "The remaining notes are on the crystal's structure and ground state.", "The crystal's relaxation began in space group Fm-3m with 8 atoms in the primitive cell, and didn't keep that symmetry."]}, "run_times": {"this_property": ["r²SCAN+U relaxation in a fixed cell, 7 runs (16 atoms, 160 k-points, spin-polarised): from 57 s (4 steps) to 4.1 min (15 steps) on 16 vCPUs, summing to 13 min.", "r²SCAN+U single point with band energies, 3 runs (16 atoms, 160 k-points, spin-polarised): from 21 s (bands at 58 k-points) to 55 s (bands at 40 k-points) on 16 vCPUs, summing to 1.8 min.", "Together these used 4.0 vCPU-hours."]}}